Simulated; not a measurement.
{"formula": "GaSeS", "space_group": "P1", "property": "band gap under pressure", "method": {"name": "r²SCAN+rVV10, from cells of slightly less and more volume with the shape and atoms relaxed, at 0 K", "program": "dft", "known_error": "In our tests of r²SCAN on nine mostly stiff crystals without moments, the gap's dE/d ln V was on average 1.0 eV from the measured one and its dE/dP 7 meV per GPa, though a soft crystal's error per GPa can be many times that."}, "notes": ["The remaining notes are on the crystal's structure and ground state.", "The gap in r²SCAN+rVV10 is typically 20 to 30% too narrow, by our tests."], "values": {"gap_slope_with_pressure_meV_per_GPa": 71.9, "gap_slope_with_log_volume_eV": -1.75, "least_direct_gap_slope_with_log_volume_eV": -1.76, "hydrostatic_bulk_modulus_GPa": 24.3}, "structure": {"cell": {"a": 3.754, "b": 5.849, "c": 6.846, "alpha": 70.49, "beta": 85.71, "gamma": 80.56}, "sites": [["Ga", "1a", 0, 0, 0], ["Ga", "1a", 0.3156, 0.5752, 0.7415], ["Se", "1a", 0.8247, 0.6757, 0.4974], ["Se", "1a", 0.9075, 0.091, 0.3173], ["S", "1a", 0.1682, 0.5984, 0.0521], ["S", "1a", 0.4832, 0.1596, 0.789]], "relaxed_in": "r²SCAN+rVV10", "starting_structure": "a calculated one from the Alexandria database"}, "ground_state": {"method": "r²SCAN+rVV10", "program": "dft", "energy_above_hull_meV_per_atom": 92, "band_gap_eV": 1.21, "magnetic_order": "none"}, "notes_on_the_results": {"notes": ["With 2% less and more volume (steps of 0.02 in ln V), and the shape and atoms relaxed, the pressure changes by +0.52 and −0.45 GPa, which is a bulk modulus of 24.3 GPa. Each 1% of volume changes a by 0.20%, b by 0.50% and c by 0.55%, and the angles too.", "The r²SCAN+rVV10 gap changes by +34 meV when squeezed and by −36 meV when stretched, so dE/d ln V is −1.75 eV and dE/dP is 71.9 meV per GPa.", "The least direct gap changes by +34 meV when squeezed and by −36 meV when stretched, so its dE/d ln V is −1.76 eV and its dE/dP is 72.5 meV per GPa."]}, "run_times": {"this_property": ["r²SCAN+rVV10 relaxation in a fixed cell, 9 runs (6 atoms, 300 k-points): from 14 s (3 steps) to 34 s (6 steps) on 16 vCPUs, summing to 3.7 min.", "r²SCAN+rVV10 single point with band energies, 3 runs (6 atoms, 72 k-points, bands at 116 k-points): 9 to 10 s each on 4 vCPUs (AMD EPYC), summing to 28 s.", "Together these used 61 vCPU-minutes."]}}